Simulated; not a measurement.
{"formula": "Cs2LiInBi2", "space_group": "Ibam", "property": "refractive index and optical absorption", "method": {"name": "r²SCAN+rVV10 by independent particles, moved to HSE06's gap, without excitons, local fields, phonons or spin–orbit coupling", "program": "dft", "known_error": "In our test on PbTe, whose gap spin–orbit coupling nearly closes, this method falsely made it a solar cell of 28% efficiency."}, "notes": ["If p, d or f levels of Bi form a band edge, spin–orbit coupling mixes them, which can brighten a weak or forbidden transition, though not one that parity forbids, and can shrink the spread between polarisations.", "The onsets share the error of HSE06's gap. In our tests on 56 compounds of Tl, Pb or Bi, HSE06 without spin–orbit coupling missed the measured gap by 0.5 eV on average, and was usually too wide.", "The remaining notes are on the crystal's structure and ground state.", "Without spin–orbit coupling, the gap in r²SCAN+rVV10 of a compound of Pb, Bi or Po can be far wider than the real one, as it is in PbTe and Bi₂Te₃.", "With spin–orbit coupling a gap in r²SCAN+rVV10 is usually too narrow, so it needn't be nearer the real one than the gap without."], "caution": "Some of these results are doubtful; see the notes after them.", "structure": {"cell": {"a": 7.191, "b": 17.571, "c": 7.243}, "sites": [["Cs", "8j", 0.2412, 0.1716, 0], ["Li", "4a", 0, 0, 0.25], ["In", "4b", 0.5, 0, 0.25], ["Bi", "8j", 0.2411, 0.4074, 0]], "relaxed_in": "r²SCAN+rVV10", "starting_structure": "a calculated one, made by putting other elements into a structure from the Materials Project or the Crystallography Open Database and relaxing it with the learned potential PET-OMat"}, "values": {"refractive_index_at_long_wavelengths": 3.13, "electronic_permittivity": 9.78, "refractive_index_at_589_nm": 3.79, "refractive_index_at_589_nm_by_polarisation": {"along a": 3.7, "along b": 3.59, "along c": 4.08}, "birefringence_at_long_wavelengths": 0.359, "birefringence_at_589_nm": 0.486, "abbe_number": null, "onset_of_direct_absorption_at_1_per_μm_eV": 1.14, "onset_above_band_gap_eV": 0.35, "onset_of_direct_absorption_at_10_per_μm_eV": 1.67, "direct_absorption_at_589_nm_per_μm": 22, "efficiency_of_an_ideal_solar_cell_0.5_μm_thick_by_direct_absorption_percent": 19.9}, "ground_state": {"method": "r²SCAN+rVV10", "program": "dft", "energy_above_hull_meV_per_atom": 0, "magnetic_order": "none"}, "notes_on_the_results": {"notes": ["Spin–orbit coupling takes much of HSE06's gap, so this spectrum, which lacks it, may be far from the real one.", "Every transition is moved up by 0.22 eV, which makes the least direct gap 0.89 eV, as in HSE06. The band gap in HSE06 is 0.79 eV, and without phonons nothing is absorbed between the two.", "The transition across r²SCAN+rVV10's least direct gap, at Γ, is forbidden or nearly so: its Kane energy 2|p|²/m is under 0.01 eV. The first transition at that point whose mean Kane energy is 1 eV or more lies 0.13 eV higher.", "Some polarisation reaches 1 per μm at 1.04 eV, and at 1.44 eV all of them do, a spread of 0.40 eV. By axis, it is first reached at 1.04 eV along a, 1.44 eV along b and 1.16 eV along c.", "Up to 8 eV, the mean ε₂, smoothed by 0.1 eV, has a peak of 14 at 3.5 eV.", "Light of 589 nm lies above the direct gap, so the index there is the real part of a complex one, which we haven't tested and which can change fast with the wavelength. The mean index doesn't rise from 656 nm to 486, where it is 3.70 and 3.53, so it has no Abbe number.", "Sunlight (AM1.5G) offers 55.3 mA/cm² above the band gap of 0.79 eV, of which a film 500 nm thick on a mirror, with no reflection at its front, absorbs 43.4 by direct transitions. With only the radiative loss of a perfect absorber with that gap, a film's efficiency would be 19.9%.", "Spin–orbit coupling, which is left out, narrows the least direct gap by 0.61 eV, and may move the onsets by as much. A solar cell's efficiency could be far from this one.", "Spin–orbit coupling may invert these bands, which would make this spectrum's edge false."]}, "run_times": {"this_property": ["HSE06 single point with band energies (12 atoms, 32 k-points, bands at 6 k-points): 17 s on 16 vCPUs (AMD EPYC).", "r²SCAN+rVV10 single point with independent-particle optics (12 atoms, 75 k-points, 141 bands, k·p interpolation between the k-points): 2.6 min on 4 vCPUs (Intel Xeon).", "r²SCAN+rVV10 single point with independent-particle optics (12 atoms, 75 k-points, 1 k-point for the optics, 22 empty bands): 80 s on 4 vCPUs (Intel Xeon).", "Together these used 20 vCPU-minutes."]}}